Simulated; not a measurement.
{"formula": "Zn2MoO4(TeO3)", "space_group": "P2_1", "property": "relaxed structure and ground state", "method": {"name": "MS2", "program": "VASP 6.6.1", "in_general": "The crystal is relaxed with density functional theory in VASP, a plane-wave PAW code, using MS2, a meta-GGA functional, with spin. DFT starts from a learned potential's guess (PET-MAD or PET-OMat) where that lies near the starting structure, and from the starting structure too where the guess goes far. A few collinear magnetic orders are tried wherever a moment survives, and the relaxation keeps the starting symmetry unless such an order lowers it. All this is at 0 K, for perfectly ordered crystals, without zero-point energy, spin–orbit coupling, a Hubbard U or long-range dispersion forces. VASP gives the energies, forces and stresses, and our own optimiser moves the atoms and the cell, with the stress corrected for the finite cutoff. In our tests, runs on one structure settled in states up to 0.17 eV per atom apart, and volumes were up to 8% too small."}, "structure": {"cell": {"a": 5.145, "b": 8.459, "c": 7.244, "beta": 99.61}, "sites": [["Zn", "2a", 0.0243, 0, 0.2607], ["Zn", "2a", 0.445, 0.1753, 0.9843], ["Mo", "2a", 0.4219, 0.6706, 0.4848], ["Te", "2a", 0.0127, 0.8869, 0.8559], ["O", "2a", 0.1888, 0.3462, 0.9531], ["O", "2a", 0.2077, 0.6965, 0.8694], ["O", "2a", 0.219, 0.5212, 0.5529], ["O", "2a", 0.2458, 0.8489, 0.4485], ["O", "2a", 0.2515, 0.9887, 0.0482], ["O", "2a", 0.2861, 0.1946, 0.3424], ["O", "2a", 0.4961, 0.1097, 0.732]], "relaxed_in": "MS2", "starting_structure": "a measured one from the Crystallography Open Database", "before_relaxation": {"space_group": "P2_1", "cell": {"a": 5.178, "b": 8.409, "c": 7.241, "beta": 99.35}, "sites": [["Zn", "2a", 0.022, 0, 0.2605], ["Zn", "2a", 0.4488, 0.1796, 0.9894], ["Mo", "2a", 0.4222, 0.6718, 0.4842], ["Te", "2a", 0.0161, 0.8909, 0.855], ["O", "2a", 0.1885, 0.3497, 0.9567], ["O", "2a", 0.2038, 0.6986, 0.8655], ["O", "2a", 0.2233, 0.5185, 0.551], ["O", "2a", 0.2439, 0.848, 0.4499], ["O", "2a", 0.2551, 0.9883, 0.0461], ["O", "2a", 0.2916, 0.1963, 0.3427], ["O", "2a", 0.4939, 0.1125, 0.7319]]}}, "values": {"volume_Å3_per_atom": 14.13, "density_g_per_cm3": 4.98, "formation_energy_eV_per_atom": -1.55, "band_gap_eV": 3.59, "least_direct_gap_eV": 3.61, "magnetic_order": "none"}, "measured": ["Measured at 293 K: a = 5.178 Å, b = 8.409 Å, c = 7.241 Å and β = 99.35° (Nguyen et al., Inorganic Chemistry, 2011; COD 4325287). The relaxed volume is 0.1% smaller. In the measured cell, the relaxed fractional coordinates put every atom within 0.05 Å of its measured place."], "notes_on_the_results": {"notes": ["Relaxed Zn₂MoO₄(TeO₃): space group P2_1, 22 atoms in the primitive cell, 14.13 Å³ per atom, 4.98 g/cm³", "Neighbours: Zn1 has 6 O at 2.00 to 2.17 Å [ZnO₆ octahedron, angles 74 to 105°]. Zn2 has 4 O at 1.93 to 1.97 Å [ZnO₄ tetrahedron, angles 98 to 123°]. Mo has 4 O (2 at 1.76, 1 at 1.77 and 1 at 1.80 Å) [MoO₄ tetrahedron]. Te has 3 O (2 at 1.89 and 1 at 1.90 Å) [TeO₃ trigonal pyramid]. O1 and O5 have 1 Te at 1.89 to 1.90 Å and 2 Zn at 1.94 to 2.17 Å. O2 has 1 Te at 1.89 Å and 2 Zn at 1.93 and 2.17 Å. O3, O4, O6 and O7 have 1 Mo at 1.76 to 1.80 Å and 1 Zn at 1.97 to 2.15 Å (Mo–O–Zn 121 to 148°). The shortest Zn–Mo distance is 3.44 Å and Zn–Zn 3.51 Å.", "Formation energy: −1.550 eV per atom, from hcp Zn (space group P6_3/mmc), bcc Mo (space group Im-3m), trigonal Te (space group P3_121) and O₂ molecules.", "Magnetism: no moments survive from a start with parallel spins.", "Band gap (MS2): 3.59 eV, indirect, from a point near k = (0, 0.37, 0) to Γ. At their nearest, the two edges' k-points lie 0.27 Å⁻¹ apart. The least direct gap is 3.61 eV, at Γ. Here k is in the reciprocal axes of the conventional cell."]}, "run_times": {"this_calculation": ["The learned potential PET-MAD, first guess at the structure, which DFT may not use (22 atoms): 12 s on 4 vCPUs (AMD EPYC).", "VASP, MS2 single point (22 atoms, 20 k-points, spin-polarised, light settings): 12 min on 4 vCPUs (AMD EPYC).", "VASP, MS2 single point (22 atoms, 72 k-points): 5.0 min on 16 vCPUs (Intel Xeon).", "The learned potential PET-OMat, finite-difference Hessian to precondition DFT's relaxation (22 atoms): 13 s on 4 vCPUs (AMD EPYC).", "VASP, MS2 relaxation (22 atoms, 20 k-points, 4 steps): 13 min on 16 vCPUs (AMD EPYC).", "VASP, MS2 single point with band energies (22 atoms, 36 k-points, bands at 123 k-points): 15 min on 16 vCPUs (Intel Xeon).", "Together these used 9.4 vCPU-hours."]}}